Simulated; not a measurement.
{"formula": "MnGa2TeSe3", "space_group": "P1", "property": "lattice thermal conductivity", "of": {"temperature_K": 300}, "method": {"name": "the phonons' Boltzmann equation with three-phonon, four-phonon and isotope scattering but none by spins, and wave-like tunnelling between branches, on forces from r²SCAN+rVV10", "program": "The DFT code, phono3py 4.13 and FourPhonon 1.3, with our own scripts for the force constants", "known_error": "In our test of r²SCAN near 300 K on 44 crystals that are bonded in three dimensions, it lay typically 13% above single crystals' measured values and 50% above polycrystals', and one in ten was off by a factor of 2. None of those was a metal or a magnet, or held hydrogen."}, "notes": ["Te and Se are ordered here on sites with like surroundings, over which a real sample may mix them at random. The conductivity is the ordered model's. Scattering by disorder is left out, so the disordered alloy's may be several times lower, above all where it mixes unlike masses.", "The conductivity is a mean over directions, for the perfect lattice as it is at 0 K, whether or not that survives to this temperature.", "The force constants were fitted to the forces in 142 randomly displaced supercells, with Born charges found by perturbation theory with PBEsol+U, on the crystal as relaxed in that, with a U of 3.9 eV on Mn.", "The forces are those of the antiferromagnetic state that was calculated, at 0 K. Heat that the spins carry is left out, and so is their scattering of phonons. That scattering would lower the lattice's part, above all where the spins are disordered. In our test at 300 K, MnF₂, MnO and MnTe, and NiO and Fe₂O₃ with a U, came out at 0.7 to 1.4 times their measured conductivities, but Cr₂O₃ at 3.4 times.", "The strongest bonds set the cubic forces' share, which says little of a loosely held atom.", "The carriers' medians are weighted by the heat that each mode carries, and that of the free path needn't be the product of the other two. These medians follow whichever modes still carry the heat, so more scattering can raise them.", "Branches are counted from the lowest at each wavevector.", "The phonons' mesh has 1,573 wavevectors, and a listed mode's share of the heat is that of all its equivalent wavevectors together. The modes nearest Γ also stand for the longer waves that the mesh misses, so their shares, and those of the lowest frequencies, depend on the mesh.", "Tunnelling between branches is in the conductivity, and is left out of the shares of the heat and of the medians.", "The grains' walls are taken to scatter every phonon. The values by axis within one grain include tunnelling.", "An element's sites are numbered in the order in which the structure lists them.", "The heat capacity and the diffusivity too are the vibrations' alone.", "Wavevectors q are in the reciprocal axes of the conventional cell.", "The values leave out spin–orbit coupling.", "The remaining notes are on the crystal's structure and ground state.", "Without a U, the gap in r²SCAN+rVV10 of a compound with moments on an open d shell can be several times too narrow.", "r²SCAN+rVV10 can choose the wrong magnetic order, or give one to a crystal that really has none."], "values": {"conductivity_W_per_m_K": 5.4, "conductivity_by_axis_W_per_m_K": {"a": 4.8, "b": 4.9, "c": 6.3}, "principal_conductivities_W_per_m_K": [4.5, 5.0, 6.6], "isotopically_pure_conductivity_W_per_m_K": 5.5, "conductivity_in_100_nm_grains_W_per_m_K": 2.9, "conductivity_by_axis_within_one_100_nm_grain_W_per_m_K": {"a": 2.5, "b": 2.6, "c": 3.4}, "frequency_below_which_heat_is_carried_in_100_nm_grains_cm-1": {"50%": 43, "90%": 84}, "percent_of_heat_by_the_lowest_three_branches_in_100_nm_grains": 78, "lattice_thermal_diffusivity_mm2_per_s": 3.6, "isochoric_heat_capacity_MJ_per_m3_K": 1.5, "heat_carriers": {"median_free_path_nm": 82, "median_speed_km_per_s": 1.9, "median_lifetime_ps": 37, "percent_of_heat_capacity_that_carries_half_the_heat": 1.1}, "frequency_below_which_heat_is_carried_cm-1": {"50%": 34, "90%": 69}, "percent_of_heat_by_frequency_cm-1": {"0 to 10": 4, "10 to 20": 19, "20 to 30": 19, "30 to 40": 20, "40 to 50": 17, "50 to 60": 8, "60 to 70": 4, "70 to 80": 3, "80 to 90": 3, "over 90": 4}, "percent_of_heat_by_branch": {"1": 35, "2": 29, "3": 24, "4": 2, "5": 2, "6": 2, "7 to 21": 6}, "modes_that_carry_the_most_heat": [{"branch": 1, "at": "q = (1/13, 0, 0)", "equivalent_wavevectors": 2, "frequency_cm-1": 8, "speed_km_per_s": 2.5, "lifetime_ps": 310, "percent_of_heat": 1.7}, {"branch": 1, "at": "q = (0, 1/11, 0)", "equivalent_wavevectors": 2, "frequency_cm-1": 11, "speed_km_per_s": 2.5, "lifetime_ps": 250, "percent_of_heat": 1.6}, {"branch": 3, "at": "q = (0, 1/11, 0)", "equivalent_wavevectors": 2, "frequency_cm-1": 20, "speed_km_per_s": 3.4, "lifetime_ps": 110, "percent_of_heat": 1.3}, {"branch": 3, "at": "q = (1/13, 0, 0)", "equivalent_wavevectors": 2, "frequency_cm-1": 18, "speed_km_per_s": 3.6, "lifetime_ps": 110, "percent_of_heat": 1.3}, {"branch": 3, "at": "q = (0, 0, 1/11)", "equivalent_wavevectors": 2, "frequency_cm-1": 19, "speed_km_per_s": 3.5, "lifetime_ps": 110, "percent_of_heat": 1.2}, {"branch": 1, "at": "q = (1/13, 0, −1/11)", "equivalent_wavevectors": 2, "frequency_cm-1": 9, "speed_km_per_s": 1.9, "lifetime_ps": 350, "percent_of_heat": 1.2}, {"branch": 1, "at": "q = (0, 1/11, −1/11)", "equivalent_wavevectors": 2, "frequency_cm-1": 10, "speed_km_per_s": 1.9, "lifetime_ps": 280, "percent_of_heat": 1.1}, {"branch": 3, "at": "q = (1/13, 0, −1/11)", "equivalent_wavevectors": 2, "frequency_cm-1": 22, "speed_km_per_s": 3.9, "lifetime_ps": 77, "percent_of_heat": 1.1}], "heat_capacity_weighted_anharmonic_linewidth_percent_of_frequency": 0.93, "cubic_forces_at_classical_thermal_displacements_percent_of_harmonic": 19, "four_phonon_percent_of_heat_carrying_phonons_scattering": 9, "tunnelling_percent_of_conductivity": 1}, "structure": {"cell": {"a": 5.723, "b": 5.824, "c": 6.787, "alpha": 113.96, "beta": 114.34, "gamma": 90.85}, "sites": [["Mn", "1a", 0, 0, 0], ["Ga", "1a", 0.5281, 0.4875, 0.012], ["Ga", "1a", 0.7842, 0.2587, 0.5209], ["Te", "1a", 0.3974, 0.8602, 0.2925], ["Se", "1a", 0.156, 0.1219, 0.7491], ["Se", "1a", 0.626, 0.6048, 0.7459], ["Se", "1a", 0.9085, 0.3944, 0.2776]], "relaxed_in": "r²SCAN+rVV10", "starting_structure": "a calculated one from the Open Quantum Materials Database"}, "ground_state": {"method": "r²SCAN+rVV10", "program": "dft", "energy_above_hull_meV_per_atom": 15, "magnetic_order": "antiferromagnetic"}, "notes_on_the_results": {"notes": ["The direction of the lowest principal value lies 36° from a.", "The conductivity would be 10% higher without four-phonon scattering, and unchanged in the relaxation-time approximation.", "Our own correction for the longest sound waves, which phono3py's mesh samples poorly, gives 11% of the conductivity.", "By the fitted force constants, the lowest optical mode at Γ is 66 cm⁻¹, with 37% of its kinetic energy on Se (17% on Se3 and 11% on Se1), 33% on Te, 18% on Mn and 12% on Ga; and the lowest mode of the waves that double the cell, at q = (0, 1/2, 1/2), is 36 cm⁻¹, with 35% of its kinetic energy on Se (17% on Se2 and 15% on Se1), 29% on Te and 27% on Ga (15% on Ga2 and 12% on Ga1). Under 40 cm⁻¹ the fit can be off by tens of cm⁻¹, and can hide a weak instability. A mode can be low because its atoms are heavy, so these shares needn't show which atom is held most loosely.", "A separate calculation of its harmonic spectrum, by frozen waves, found no imaginary mode at its own wavevectors."]}, "run_times": {"this_property": ["Drawing of randomly displaced supercells: 2 s on 4 vCPUs (AMD EPYC).", "r²SCAN+rVV10 single point, 146 runs (spin-polarised): from 19 s (42 atoms, 6 k-points) to 1.9 min (70 atoms, 12 k-points) on 16 vCPUs, summing to 1.8 h.", "PBEsol+U single point (14 atoms, 32 k-points, spin-polarised): 34 s on 4 vCPUs (AMD EPYC).", "PBEsol+U single point (14 atoms, 126 k-points, spin-polarised): 31 s on 16 vCPUs (AMD EPYC).", "PBEsol+U relaxation (14 atoms, 32 k-points, spin-polarised, 5 steps): 18 s on 16 vCPUs (AMD EPYC).", "PBEsol+U single point with band energies, 2 runs (14 atoms, 126 k-points, spin-polarised): 26 s (bands at 14 k-points) and 54 s (bands at 116 k-points) on 16 vCPUs (AMD EPYC).", "PBEsol+U DFPT permittivity and Born charges with their ground state (14 atoms, 48 k-points, 100-point k-mesh for the density and further k-points of its own for the field's response, spin-polarised): 5.2 min on 16 vCPUs (AMD EPYC).", "phono3py and FourPhonon, phonon Boltzmann transport with three-phonon scattering and randomly sampled four-phonon processes, after a fit of force constants to given forces (7 atoms, 1,573 three-phonon q-points): 11 min on 16 vCPUs (AMD EPYC).", "Together these used 33 vCPU-hours."]}}